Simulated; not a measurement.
{"property": "XPS core-level shifts at a defect", "host": "α-Al₂O₃", "formula": "Al2O3", "space_group": "R-3c", "defect": "Pt on a site of Al", "symbol": "Pt_Al(-3)", "charge": -3, "series": ["Core-level shifts of Pt in α-Al₂O₃", "Core-level shifts of the host's atoms around a guest on a site of Al in α-Al₂O₃"], "method": "Every value is calculated by DFT, and not measured, in the plane-wave PAW program VASP 6.6.1. The cell has 190 sites, on a lattice from r²SCAN in our DFT code, with one mean-value k-point, a cutoff of 410 eV and the PAW files Al_GW, O and Pt. The start is the lowest state of this charge in an earlier search of many sites, shapes and spins, in r²SCAN and HSE06. Its relaxation is in the meta-GGA r²SCAN, as a closed shell. That state's bonds, charges and core levels are used to choose at most three atoms, within 5.5 Å of the defect. On that structure, r²SCAN, the screened hybrid HSE06 and the GGA PBEsol give each one's binding energy as the difference of two total energies (ΔSCF), without and with a whole core hole. Its electron leaves the cell, the valence electrons relax, and the atoms and the other core electrons are held. The hole has no spin, and there is no spin–orbit coupling. Such an energy holds a constant of the PAW file, so only its shift is given, from a reference in the same supercell. Our own code aligns each cell with the perfect one by its far atoms' core levels, and takes out the potential of a charged defect's images, as Kumagai and Oba's point charges (Phys. Rev. B 89, 195205) in the crystal's calculated static permittivity. Bader charges are from critic2, with the smooth valence density summed in the whole density's basins, so they can differ from all-electron ones. The warm-ups start from neutral atoms' density, which in a charged cell draws a harmless warning from VASP's mixer (BRMIX).", "definitions": "A positive shift is to a higher binding energy. It's that between two peaks of one sample, with one Fermi level, in the limit of few defects. A defect that moves the Fermi level also moves all the peaks together, which isn't counted. A charged defect's own potential is counted, with no screening by free carriers or by a nearby defect of the other sign. The initial-state part is from the Kohn–Sham core level in the ground state, and the screening part is the rest, which is negative where the electrons screen the hole better than at the reference. The final state is the one that an SCF with a closed shell reached, and there are no satellites, widths or intensities. Few atoms lie beside a dilute defect, so a shift doesn't show that its peak could be seen. A small v is a vacancy.", "lab_check": "This method missed its lab check, whose mark was a mean miss of 25%. On 36 shifts of a host's atom with one or two known bonds changed, r²SCAN's mean miss was 0.63 eV, or 56% of the measured shifts' mean size (59% in HSE06 and 52% in PBEsol). Of the 34 that were measured at 0.3 eV or more, it gave 33 the right sign and 1 almost no shift, but it gave the smaller shift of Si–H in silicon the wrong sign. All are lines of O, C, Si, Ge or As, so no metal's line was checked, and none was measured at a lone defect in a bulk crystal. They are of the same bond at a surface, at an interface or in a film, where its strain, screening and charge differ. Our shift was too large in 13 of the 14 where our defect was charged (mostly O–H), and too small in 15 of the 22 where it was neutral. On 6 shifts between two forms of a guest, mostly in heavily doped or implanted samples, r²SCAN's mean miss was 2.55 eV (89%), with every sign right. Most of that miss is from two shifts in SiO₂ between forms of opposite charge, which it made about 2.5 times too large.", "known_error": "In our tests in r²SCAN, a cell about twice as large moved 35 shifts at 16 charged defects by a mean 0.02 eV (1.5% of their mean size) and at most 0.08, and 12 shifts at 6 neutral ones by a mean 0.04 eV (6%) and at most 0.15, at a deep defect in silicon. A cutoff of 600 eV with harder PAW files for the light elements moved 20 shifts by a mean 0.01 eV (0.7%). Like atoms' core levels in the perfect cells differ by up to 0.04 eV, and mostly by under 0.01, so a shift of under 0.1 eV means little. Searching 47 defects again, with three times the random moves, found a state that was over 0.1 eV lower at 5 of their 154 stable charges (3%), all in oxides.", "notes": ["In our tests on a few gas molecules, the frozen core of this PAW file for Al put two Al 2p shifts a mean 0.15 eV (12%) off all-electron ΔSCF's in PySCF."], "lines": [{"line": "Pt 4f", "atom": "Pt1", "which": "the defect's own Pt", "neighbours_in_r²SCAN": "3 O at 1.96 to 2.37 Å and 1 Al at 2.42 Å", "Bader_charge_in_r²SCAN_e": -0.25, "against": "the line of Pt_Al(+1) in the same crystal", "shift_eV": {"r²SCAN": -7.96, "HSE06": -8.58, "PBEsol": -7.41}, "agreement_between_methods": "The three methods agree on the sign. They span 1.17 eV, or 15% of their mean size.", "parts_in_r²SCAN_eV": {"initial_state": -8.25, "screening": 0.29}, "alignment_and_images_included_in_r²SCAN_eV": -1.34, "reference_sites_in_r²SCAN": [{"neighbours": "6 O at 1.99 to 2.00 Å", "Bader_charge_e": 1.49}]}, {"line": "O 1s", "atom": "O2", "which": "the O whose bonds the defect changes most, or one of several such, which is on or near a site of its own, 2.0 Å from the nearest part of the defect", "neighbours_in_r²SCAN": "3 Al at 1.78 to 1.88 Å, 1 Pt at 1.96 Å and 1 O at 2.23 Å", "Bader_charge_in_r²SCAN_e": -1.51, "against": "the line of O in the perfect crystal", "shift_eV": {"r²SCAN": -1.68, "HSE06": -1.63, "PBEsol": -1.54}, "agreement_between_methods": "The three methods agree on the sign. They span 0.14 eV, or 9% of their mean size.", "parts_in_r²SCAN_eV": {"initial_state": -1.47, "screening": -0.21}, "alignment_and_images_included_in_r²SCAN_eV": -0.91, "reference_sites_in_r²SCAN": [{"neighbours": "4 Al at 1.86 to 1.97 Å", "Bader_charge_e": -1.67}]}, {"line": "Al 2p", "atom": "Al16", "which": "the Al whose bonds the defect changes most, or one of several such, which is on or near a site of its own, 3.0 Å from the nearest part of the defect", "neighbours_in_r²SCAN": "6 O at 1.77 to 2.24 Å", "Bader_charge_in_r²SCAN_e": 2.5, "against": "the line of Al in the perfect crystal", "shift_eV": {"r²SCAN": -1.43, "HSE06": -1.42, "PBEsol": -1.39}, "agreement_between_methods": "The three methods agree on the sign. They span 0.04 eV, or 3% of their mean size.", "parts_in_r²SCAN_eV": {"initial_state": -1.42, "screening": -0.01}, "alignment_and_images_included_in_r²SCAN_eV": -0.88, "reference_sites_in_r²SCAN": [{"neighbours": "6 O at 1.86 to 1.97 Å", "Bader_charge_e": 2.51}]}], "structure_in_r²SCAN": {"shape": "One Pt lies 0.97 Å from a 6-fold site of Al, with 3 O at 1.96 to 2.37 Å and 1 Al at 2.42 Å.", "largest_force_eV_per_Å": 0.03, "triplet_above_the_closed_shell_at_this_structure_and_k_point_eV": 3.68, "nearest_and_most_shifted_atoms": {"columns": "atom, x, y and z (Å from the defect's middle), Bader charge (e), and initial-state shift (eV; Al 2p, O 1s and Pt 4f) from its own site in the perfect crystal, or for one of the defect's own atoms from its reference", "rows": ["Pt1 0.000 0.000 0.000 -0.25 -8.25", "O2 -0.388 1.924 -0.046 -1.51 -1.47", "O3 -0.666 -1.883 -0.038 -1.53 -1.36", "O4 2.356 -0.222 -0.012 -1.62 -2.16", "Al5 -1.943 1.225 0.750 +2.49 -0.99", "O6 -1.189 -0.123 -2.422 -1.64 -2.17", "O7 -1.406 -0.059 2.321 -1.68 -1.43", "Al8 -1.900 -1.387 -1.384 +2.51 -1.08", "Al9 0.377 -0.073 2.777 +2.50 -0.66", "Al10 -1.998 -1.520 1.278 +2.51 -0.95", "O11 -2.830 -0.263 -0.010 -1.69 -1.26", "O12 1.366 1.377 2.148 -1.69 -0.97", "O13 1.183 1.282 -2.365 -1.65 -2.10", "O14 1.183 -1.633 2.157 -1.69 -0.96", "O15 1.183 -1.421 -2.341 -1.65 -2.13", "Al16 0.473 2.613 -1.445 +2.50 -1.42", "Al17 0.405 -0.081 -3.355 +2.52 -1.60", "O18 -0.306 4.153 -0.023 -1.65 -1.67"]}, "references": {"Pt_Al(+1)": "One Pt lies on a 6-fold site of Al, with 6 O at 1.99 to 2.00 Å."}, "primitive_cell_Å": ["-4.7596 0.0000 0.0000", "2.3798 -4.1219 0.0000", "-2.3798 1.3740 4.3321"], "supercell_matrix": [[-2, -3, -1], [0, 2, -1], [3, 0, -1]], "nearest_image_Å": 12.7}, "run_times": ["r²SCAN relaxation in VASP, with core levels and a triplet's single point, 2 runs (190 atoms): 523 to 838 s each on 16 vCPUs (AMD EPYC, Intel Xeon).", "r²SCAN relaxation of the perfect cell in VASP, with core levels and Bader charges (190 atoms): 284 s on 16 vCPUs (AMD EPYC).", "r²SCAN single point in VASP, and its Bader charges in critic2, 3 runs (190 atoms): 200 to 271 s each on 16 vCPUs (AMD EPYC, Intel Xeon).", "r²SCAN single points without a core hole and with each, in VASP, from a semilocal warm-up, 4 runs (190 atoms): 305 to 719 s each on 16 vCPUs (AMD EPYC).", "HSE06 single point without a core hole, in VASP, from a semilocal warm-up, 3 runs (190 atoms): 979 to 1,492 s each on 16 vCPUs (AMD EPYC, Intel Xeon).", "HSE06 single point with a core hole, in VASP, from a semilocal warm-up, 6 runs (190 atoms): 1,015 to 1,312 s each on 16 vCPUs (AMD EPYC, Intel Xeon).", "PBEsol single points without a core hole and with each, in VASP, from a semilocal warm-up, 4 runs (190 atoms): 177 to 401 s each on 16 vCPUs (AMD EPYC).", "PBEsol single point without a core hole, in VASP, from a semilocal warm-up (190 atoms): 63 s on 16 vCPUs (Intel Xeon)."]}